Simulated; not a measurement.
{"formula": "UPd2Si2", "space_group": "I4/mmm", "property": "optical response and colour of a metal", "method": {"name": "r²SCAN", "program": "dft", "known_error": "In our tests on 21 metals, its reflectance near 633 nm missed the measured one by 4 percentage points in the median, but by 19 to 28 in copper, TiN and AuAl₂, and in an earlier test by 38 in VN."}, "notes": ["The spectrum is that of independent particles, without local fields or spin–orbit coupling. The free electrons' damping isn't calculated, but taken as 0.1 eV. The transitions between bands are smeared by 0.1 eV, and their lifetimes, which would smooth peaks and dips, are left out.", "A reflectance is a flat surface's at normal incidence, and the colour is that of its mirror reflection in daylight. They and ε are means over polarisations. The film is free-standing and has that mean ε, and the sunlight is AM1.5G. The sphere is far smaller than the wavelength, and a value for a range is a mean over photon energy.", "These are the figures of the magnetic order that is given, and can change much with that order. The plasma energy and colour can be far off if the moments are false. Correlation, which makes the electrons of a narrow f band heavier, is left out, so the real plasma energies are probably lower. Its magnetic order, with its orbitals, has less symmetry than the structure, and so adds to any difference between polarisations. Domains, or warmth, would average that part out. r²SCAN misplaces the f levels of uranium, so the transitions from or to them are unreliable.", "The lowest plasmon is taken as the first energy at which ε₁ rises through zero with an ε₂ under 2, or under 5 if that zero is sharp. The strongest peak of energy loss can lie far higher. Over 8 eV ε₁ often grazes zero, so the plasmon can be many eV wide, and another zero could have counted. Its energy hasn't been tested against measurement.", "The remaining notes are on the crystal's structure and ground state.", "A partly filled 5f shell has several states in r²SCAN, and a calculation can end in one that is up to 0.1 eV per atom above the lowest, with another gap and another ranking of the magnetic orders. In our tests, r²SCAN's volumes for metals with moments on uranium ran from 4% too small to 7% too large.", "DFT can miss strong correlation in the 5f bands of uranium, so the real states at the Fermi level may be quite different.", "r²SCAN can give a metal moments that are too large, or that the real one lacks, and can choose the wrong order."], "caution": "The crystal's structure or ground state is in some doubt; see the notes after the results.", "structure": {"cell": {"a": 4.096, "c": 10.255}, "sites": [["U", "2a", 0, 0, 0], ["Pd", "4d", 0, 0.5, 0.25], ["Si", "4e", 0, 0, 0.3862]], "relaxed_in": "r²SCAN", "starting_structure": "a calculated one from the Materials Project"}, "values": {"unscreened_plasma_energy_of_free_electrons_eV": 2.99, "least_unscreened_plasma_energy_over_polarisations_eV": 2.68, "polarisation_of_plasmon_and_onset": "along c", "lowest_plasmon_eV": 15.91, "interband_onset_eV": null, "reflectance_percent": {"450 nm": 46, "550 nm": 48, "633 nm": 54, "650 nm": 55}, "permittivity_at_633_nm": {"ε1": -2.9, "ε2": 16}, "interband_ε2": {"0.5 eV": 77, "0.75 eV": 46, "1 eV": 32, "1.25 eV": 24, "1.5 eV": 21, "2 eV": 16, "3 eV": 9.1, "5 eV": 9.1}, "plasmonic_quality_−ε1/ε2_at_633_nm": 0.18, "colour_CIELAB": {"L*": 75, "a*": 5, "b*": 4, "C*": 6}, "sunlight_absorbed_by_an_opaque_piece_percent": 44, "daylight_through_a_10_nm_film_percent": 33, "width_of_hyperbolic_range_eV": 0.0, "absorption_of_a_small_sphere_in_water_um2_per_um3": {"400 to 700 nm": 21, "700 to 1350 nm": 6.0}, "mean_interband_ε2_from_800_to_2500_nm": 36}, "ground_state": {"method": "r²SCAN", "program": "dft", "energy_above_hull_meV_per_atom": 0, "magnetic_order": "antiferromagnetic"}, "notes_on_the_results": {"notes": ["The free electrons' plasma energy is 2.99 eV (2.9 across c and 3.2 along c). The plasmon is given for light polarised along c, where the crystal conducts best. That polarisation's ε₁ first rises through zero at 2.34 eV, but with an ε₂ of 12 that is too damped to count as a plasmon. The lowest zero that is sharp, or has little loss, is the plasmon at 15.91 eV.", "Up to 8 eV, the mean ε₂ of the transitions between bands has a local peak of 9.7 at 4.4 eV. For light polarised along c, the ε₂ of the transitions between bands is already over 1 at 0.3 eV, the lowest energy that is looked at, so no onset is given. A clear window, in which it stays under 1 just above the plasmon, is looked for only where the plasmon lies under 5 eV.", "At 633 nm, depending on the polarisation, the reflectance runs from 53 to 56%, a contrast of 3 points.", "The absorption of a small sphere of it in water has no strong, clear peak between 0.5 and 5 eV, but rises to 45 μm² per μm³ by 5 eV. The sphere's plasmon needs ε₁ near −3.5 and a small ε₂.", "From 2.50 eV to 3.04 eV, ε₁ is negative for one polarisation and positive for another, and that is the widest of several such stretches. But to count as hyperbolic it has to be larger in size than ε₂ in both, and no such range is 0.05 eV wide. Within that stretch it comes nearest at 2.58 eV, where ε is 0.86 + 13i across c and −0.96 + 12i along c.", "The remaining notes are on the crystal's structure and ground state.", "The ground state's moments on uranium are the spins alone, without the orbital moments that spin–orbit coupling brings. The real moments on uranium, and their order, may be quite different, and in many such metals they vanish.", "In its magnetic order, a distortion strains the crystal by up to 0.7%, which is averaged out in the structure that is given."]}, "run_times": {"this_property": ["r²SCAN single point with independent-particle optics (10 atoms, 525 k-points, 96 empty bands, spin-polarised): 22 min on 16 vCPUs (AMD EPYC)."]}}